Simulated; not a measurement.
{"formula": "Pd8InSb2", "space_group": "C2/m", "property": "electric field gradients and quadrupole couplings", "method": {"name": "r²SCAN", "program": "our DFT code", "known_error": "In our tests on 74 crystals, 83 quadrupole couplings of various elements lay typically 10% from the measured ones, and within 25% four times in five, though small ones can be far off."}, "notes": ["The gradients are for atoms at rest. Vzz is the tensor's principal value of largest size. A coupling is the size of eQVzz/h, for the isotope's tabulated quadrupole moment Q (Stone, IAEA, INDC(NDS)-0833, 2021). A site's number counts its element's sites in the structure's order.", "Spin–orbit coupling is left out, which can move the gradients at and beside In and Sb. In our tests it moved some heavy elements' by next to nothing, and Bi's in Bi₂Se₃ by over half."], "caution": "Some of these results are doubtful; see the notes after them.", "values": {"sites": {"Pd1": {"Vzz_1e21_V_per_m2": -2.83, "asymmetry": 0.61, "isotope": "105Pd", "quadrupole_coupling_size_MHz": 45.2, "highest_NQR_line_MHz": 12.8}, "Pd2": {"Vzz_1e21_V_per_m2": 2.47, "asymmetry": 0.12, "isotope": "105Pd", "quadrupole_coupling_size_MHz": 39.4, "highest_NQR_line_MHz": 11.8}, "Pd3": {"Vzz_1e21_V_per_m2": -4.59, "asymmetry": 0.59, "isotope": "105Pd", "quadrupole_coupling_size_MHz": 73.3, "highest_NQR_line_MHz": 20.7}, "Pd4": {"Vzz_1e21_V_per_m2": 4.2, "asymmetry": 0.0, "isotope": "105Pd", "quadrupole_coupling_size_MHz": 67.1, "highest_NQR_line_MHz": 20.1}, "In": {"Vzz_1e21_V_per_m2": -7.17, "asymmetry": 0.32, "isotope": "115In", "quadrupole_coupling_size_MHz": 134, "highest_NQR_line_MHz": 22.1}, "Sb": {"Vzz_1e21_V_per_m2": -8.45, "asymmetry": 0.42, "Vzz_axis": "towards a neighbouring Pd", "isotope": "121Sb", "quadrupole_coupling_size_MHz": 111, "highest_NQR_line_MHz": 32.2}}}, "structure": {"cell": {"a": 14.855, "b": 4.115, "c": 6.425, "beta": 110.36}, "sites": [["Pd", "4i", 0.0882, 0, 0.459], ["Pd", "4i", 0.1744, 0, 0.9308], ["Pd", "4i", 0.3417, 0, 0.7701], ["Pd", "4i", 0.466, 0, 0.2519], ["In", "2a", 0, 0, 0], ["Sb", "4i", 0.3036, 0, 0.3306]], "relaxed_in": "r²SCAN", "starting_structure": "a calculated one from the Alexandria database"}, "ground_state": {"method": "r²SCAN", "program": "our DFT code", "energy_above_hull_meV_per_atom": 43, "magnetic_order": "none"}, "notes_on_the_results": {"notes": ["By Löwdin's projections, Sb's p orbital along the axis of Vzz holds 1.13 electrons, and the two across it 1.05 each on average. These counts move charge from anions to cations, so they compare only between sites with like neighbours, and to about 0.03 electron. In our tests an imbalance of under 0.2 electron followed the gradient poorly.", "The gradient at Pd1, Pd2, Pd3 and Pd4 is what is left of large parts that cancel. In our repeats of gradients over 0.3 × 10²¹ V/m² that passed our other checks, our DFT code's and VASP's sizes differed by over a quarter at 3 of 36 sites of Pd and 12 of 55 of Pt.", "At Pd1, Pd2, Pd3, Pd4 and In, a coarser mesh of k-points may change the gradient by up to a quarter, or by 0.04 × 10²¹ V/m² where it is small."]}, "run_times": {"this_property": ["Our DFT code, r²SCAN single point with electric field gradients, 2 runs (11 atoms): 20 s (512 k-points) and 30 s (1,080 k-points) on 16 vCPUs (AMD EPYC).", "Our DFT code, r²SCAN single point (11 atoms, 512 k-points): 21 s on 16 vCPUs (AMD EPYC).", "Together these used 19 vCPU-minutes."]}}